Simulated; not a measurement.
{"formula": "LaSc2Ga3", "space_group": "P4/mmm", "property": "orbital make-up of the electronic states", "method": {"name": "r²SCAN, with Löwdin's projections of the states", "program": "our DFT code", "known_error": "In our tests on 61 crystals, our DFT code and VASP agreed within 0.05 eV on a centre and 1 point on a share nine times in ten, but another choice of orbitals often changes a share by 10 to 60% of itself, and typically moves a centre by 0.1 eV, or by 0.3 for an early metal's d and 0.7 for a metal's p."}, "notes": ["Our DFT code projects the states on free atoms' orbitals, made orthogonal by Löwdin's method, and our own script averages over energy, so counts and shares are approximate.", "A shell's centre is the mean energy of the middle 80% of its filled states, over all its element's atoms, and its marks are the means around their 10% and 90% points. Its count includes its share of the bonds, so a formally empty shell has one too.", "Energies are from the Fermi level, and states are counted down to −12 eV, or −17 for La 5d, Sc 3d, Ga 4s and Ga 4p. A shell may have gaps between its marks, so its centre is a mean and needn't be a level. Weight in a distant band can pull a mark far out, and the centre too.", "Densities of states are of both spins, and are converged to about 5%, except beside narrow peaks and in dips. Those at the Fermi level are averaged over about 0.1 eV, so beside a steep edge they take in its tail.", "The rest of the states lies in shells that aren't named, such as most elements' outer s, or in no orbital, as between the atoms. Most metals' empty p shells aren't projected on, so their neighbours' counts and shares take in part of that weight.", "The d shells of La and Sc are wide enough to take in part of the neighbours' states, so their weight in the filled states and at the Fermi level can be too high.", "The f shell of La is empty in the free atom, so its count is mixed in from other states, and its weight in the filled states and at the Fermi level depends much on the projection."], "structure": {"cell": {"a": 3.473, "c": 10.503}, "sites": [["La", "1a", 0, 0, 0], ["Sc", "2g", 0, 0, 0.3481], ["Ga", "1d", 0.5, 0.5, 0.5], ["Ga", "2h", 0.5, 0.5, 0.2024]], "relaxed_in": "r²SCAN", "starting_structure": "a calculated one from the Alexandria database"}, "values": {"filled_shells": {"La 5d": {"electrons_per_atom": 2.3, "centre_eV": -2.03, "lower_mark_eV": -6.2, "upper_mark_eV": -0.3}, "La 4f": {"electrons_per_atom": 0.2, "centre_eV": -1.09, "lower_mark_eV": -3.6, "upper_mark_eV": -0.1}, "Sc 3d": {"electrons_per_atom": 1.9, "centre_eV": -1.9, "lower_mark_eV": -5.8, "upper_mark_eV": -0.3}, "Ga 4s": {"electrons_per_atom": 1.2, "centre_eV": -6.39, "lower_mark_eV": -8.1, "upper_mark_eV": -3.5}, "Ga 4p": {"electrons_per_atom": 2.2, "centre_eV": -2.27, "lower_mark_eV": -5.8, "upper_mark_eV": -0.7}}, "states_at_the_fermi_level_per_eV_per_atom": 0.44, "mean_states_per_eV_per_atom_in_ranges_from_the_fermi_level": {"−1.5 to 0 eV": 0.58, "−0.3 to 0 eV": 0.52, "0 to 0.3 eV": 0.44, "0 to 1.5 eV": 1.0}, "shares_at_the_fermi_level_percent": {"Sc 3d": 38, "Ga 4p": 26, "La 5d": 22, "La 4f": 5, "Ga 4s": 4, "the rest": 5}, "states_at_the_fermi_level_per_eV_per_atom_of_its_element": {"La 5d": 0.56, "La 4f": 0.12, "Sc 3d": 0.49, "Ga 4s": 0.039, "Ga 4p": 0.23}}, "ground_state": {"method": "r²SCAN", "program": "our DFT code", "energy_above_hull_meV_per_atom": 80, "magnetic_order": "none"}, "notes_on_the_results": {"notes": ["Within 1.5 eV of the Fermi level the density of states, per eV and atom and averaged over about 0.1 eV, is highest (1.47) at +1.45 eV. Within 1.5 eV of the Fermi level it is lowest (0.41) at +0.30 eV."]}, "run_times": {"this_property": ["Our DFT code, r²SCAN single point with density of states (6 atoms, 400 k-points, 2,527-point k-mesh for the density of states): 37 s on 4 vCPUs (AMD EPYC)."]}}